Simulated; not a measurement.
{"formula": "TaRh6Be5", "space_group": "Immm", "property": "orbital make-up of the electronic states", "method": {"name": "r²SCAN, with Löwdin's projections of the states", "program": "our DFT code", "known_error": "In our tests on 61 crystals, our DFT code and VASP agreed within 0.05 eV on a centre and 1 point on a share nine times in ten, but another choice of orbitals often changes a share by 10 to 60% of itself, and typically moves a centre by 0.1 eV, or by 0.3 for an early metal's d and 0.7 for a metal's p."}, "notes": ["Our DFT code projects the states on free atoms' orbitals, made orthogonal by Löwdin's method, and our own script averages over energy, so counts and shares are approximate.", "A shell's centre is the mean energy of the middle 80% of its filled states, over all its element's atoms, and its marks are the means around their 10% and 90% points. Its count includes its share of the bonds, so a formally empty shell has one too.", "Energies are from the Fermi level, and states are counted down to −12 eV, or −17 for Ta 5d. A shell may have gaps between its marks, so its centre is a mean and needn't be a level. Weight in a distant band can pull a mark far out, and the centre too.", "Densities of states are of both spins, and are converged to about 5%, except beside narrow peaks and in dips. Those at the Fermi level are averaged over about 0.1 eV, so beside a steep edge they take in its tail.", "The rest of the states lies in shells that aren't named, such as most elements' outer s, or in no orbital, as between the atoms. Most metals' empty p shells aren't projected on, so their neighbours' counts and shares take in part of that weight.", "These states are calculated without spin–orbit coupling, which would split Ta 5d."], "structure": {"cell": {"a": 4.048, "b": 5.726, "c": 12.021}, "sites": [["Ta", "2a", 0, 0, 0], ["Rh", "4h", 0, 0.2311, 0.5], ["Rh", "8l", 0, 0.2593, 0.1717], ["Be", "2d", 0.5, 0, 0.5], ["Be", "4i", 0, 0, 0.3285], ["Be", "4j", 0.5, 0, 0.1609]], "relaxed_in": "r²SCAN", "starting_structure": "a calculated one from the Alexandria database"}, "values": {"filled_shells": {"Ta 5d": {"electrons_per_atom": 3.6, "centre_eV": -3.98, "lower_mark_eV": -6.1, "upper_mark_eV": -1.5}, "Rh 4d": {"electrons_per_atom": 8.2, "centre_eV": -2.92, "lower_mark_eV": -5.2, "upper_mark_eV": -1.0}}, "states_at_the_fermi_level_per_eV_per_atom": 0.22, "mean_states_per_eV_per_atom_in_ranges_from_the_fermi_level": {"−1.5 to 0 eV": 0.73, "−0.3 to 0 eV": 0.29, "0 to 0.3 eV": 0.23, "0 to 1.5 eV": 0.21}, "shares_at_the_fermi_level_percent": {"Rh 4d": 62, "Ta 5d": 8, "the rest": 30}, "states_at_the_fermi_level_per_eV_per_atom_of_its_element": {"Ta 5d": 0.21, "Rh 4d": 0.28}}, "ground_state": {"method": "r²SCAN", "program": "our DFT code", "energy_above_hull_meV_per_atom": 0, "magnetic_order": "none"}, "notes_on_the_results": {"notes": ["Within 1.5 eV of the Fermi level the density of states, per eV and atom and averaged over about 0.1 eV, is highest (1.15) at −1.45 eV. Within 1.5 eV of the Fermi level it is lowest (0.14) at +0.75 eV."]}, "run_times": {"this_property": ["Our DFT code, r²SCAN single point with density of states (12 atoms, 9×9×9 k-mesh, 17×17×17 k-mesh for the density of states): 61 s on 16 vCPUs (Intel Xeon)."]}}